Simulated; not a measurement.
{"formula": "Pr2CBr", "space_group": "P6_3/mmc", "property": "electric field gradients and quadrupole couplings", "method": {"name": "r²SCAN", "program": "our DFT code", "known_error": "In our tests on 74 crystals, 83 quadrupole couplings of various elements lay typically 10% from the measured ones, and within 25% four times in five, though small ones can be far off."}, "notes": ["The gradients are for atoms at rest. Vzz is the tensor's principal value of largest size. A coupling is the size of eQVzz/h, for the isotope's tabulated quadrupole moment Q (Stone, IAEA, INDC(NDS)-0833, 2021).", "In our tests on five metals of lanthanides with 4f in the core, each relaxed in both codes, our DFT code's and VASP's gradients at atoms other than the lanthanide and Pt differed by up to a quarter, and small ones and their asymmetries by more.", "Any hyperfine field from the 4f moments of Pr is left out.", "The remaining notes are on the crystal's structure and ground state.", "Pr is calculated as trivalent, with its 4f electrons held in the core, so their moment and levels are left out. Its PAW file is pslibrary's, regenerated with an added f projector that was set by agreement with VASP."], "caution": "Some of these results are doubtful; see the notes after them.", "values": {"sites": {"Pr": {"Vzz_1e21_V_per_m2": null}, "C": {"Vzz_1e21_V_per_m2": 0.59, "asymmetry": 0.0}, "Br": {"Vzz_1e21_V_per_m2": 7.65, "asymmetry": 0.0, "Vzz_axis": "along c", "isotope": "79Br", "quadrupole_coupling_size_MHz": 57.1, "highest_NQR_line_MHz": 28.5}}}, "structure": {"cell": {"a": 3.849, "c": 15.007}, "sites": [["Pr", "4f", "1/3", "2/3", 0.5923], ["C", "2a", 0, 0, 0], ["Br", "2c", "1/3", "2/3", 0.25]], "relaxed_in": "r²SCAN", "starting_structure": "a calculated one from the Materials Project"}, "ground_state": {"method": "r²SCAN", "program": "our DFT code", "energy_above_hull_meV_per_atom": 0, "magnetic_order_without_4f_moments": "none"}, "notes_on_the_results": {"notes": ["In 10²¹ V/m², Vzz comes out as +3.05 (asymmetry 0.00) at Pr. That isn't given as a value, since the 4f electrons are frozen as a round shell, which leaves out their own gradient.", "By Löwdin's projections, Br's p orbital along the axis of Vzz holds 1.75 electrons, and the two across it 1.83 each on average. These counts move charge from anions to cations, so they compare only between sites with like neighbours, and to about 0.03 electron. In our tests an imbalance of under 0.2 electron followed the gradient poorly.", "At C, a coarser mesh of k-points may change the gradient by up to a quarter, or by 0.04 × 10²¹ V/m² where it is small."]}, "run_times": {"this_property": ["Our DFT code, r²SCAN single point with electric field gradients (8 atoms, 2,646 k-points): 9 s on 16 vCPUs (AMD EPYC).", "Our DFT code, r²SCAN single point with electric field gradients (8 atoms, 1,445 k-points): 22 s on 4 vCPUs (Intel Xeon).", "Our DFT code, r²SCAN single point (8 atoms, 676 k-points): 17 s on 4 vCPUs (AMD EPYC).", "Together these used 5.0 vCPU-minutes."]}}